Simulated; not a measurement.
{"formula": "C32H32N2O4S4", "space_group": "P-1", "property": "relaxed structure and formation energy", "method": {"name": "r²SCAN+rVV10", "program": "dft", "known_error": "On molecular and organic crystals with hydrogen in our tests, none with a Hubbard U, it put 14 formation energies 0.1 eV per atom below their measured enthalpies, and made volumes 5% too small, on average. Its competing phases and elements may have used any of our builds. Put on one zero, their energies agreed within 0.13 meV per atom in nine of ten, but about one magnetic run in fifty ended in another state."}, "notes": ["DFT took every step of the relaxation. No distortion of lower symmetry was looked for, except any that an order of spins or orbitals brings, so the crystal may be unstable against one.", "The hull is built from a list of measured and predicted phases of these elements, in the same method. Most of those were relaxed by a learned potential and then loosely by DFT, which in a few left the potential's cell as it was.", "The formation energy leaves out zero-point energy, which matters with so much hydrogen.", "The cohesive energy is relative to free atoms, and not to free molecules.", "An organic compound can lie far above the hull and still keep, since its bonds change only over high barriers.", "The groups are judged by their atoms' distances, and leave out bonds to metals.", "A label such as C1 counts that element's sites, in the structure's order.", "The formation energy is relative to graphite, H₂ molecules, O₂ molecules, N₂ molecules and orthorhombic S₈.", "Our list of phases has no other structure of this formula, so none was compared."], "caution": "Some of these results are doubtful; see the notes after them.", "structure": {"cell": {"a": 5.03, "b": 5.376, "c": 27.312, "alpha": 92.12, "beta": 97.3, "gamma": 95.91}, "sites": [["C", "2i", -0.0483, 0.2835, 0.4415], ["C", "2i", -0.0645, 0.4377, 0.2395], ["C", "2i", 0.0736, 0.5278, 0.524], ["C", "2i", 0.2034, 0.2182, 0.721], ["C", "2i", 0.0264, 0.6974, 0.3101], ["C", "2i", 0.2292, 0.7179, 0.602], ["C", "2i", 0.2481, 0.9497, 0.9368], ["C", "2i", 0.1079, 0.4902, 0.2878], ["C", "2i", 0.3536, 0.2386, 0.8465], ["C", "2i", 0.1938, 0.7084, 0.9631], ["C", "2i", 0.3962, 0.5283, 0.6016], ["C", "2i", 0.4609, 0.3714, 0.8037], ["C", "2i", 0.577, 0.2044, 0.8885], ["C", "2i", 0.3191, 0.3877, 0.3152], ["C", "2i", 0.5164, 0.9675, 0.9161], ["C", "2i", 0.3982, 0.5235, 0.3601], ["H", "2i", 0.2335, 0.8074, 0.1269], ["H", "2i", 0.2446, 1.112, 0.9622], ["H", "2i", 0.2387, 0.8485, 0.6335], ["H", "2i", 0.0846, 0.9604, 0.9067], ["H", "2i", 0.0057, 0.7017, 0.9793], ["H", "2i", 0.0991, 0.1509, 0.4479], ["H", "2i", 0.1995, 0.3438, 0.8598], ["H", "2i", 0.254, 1.0558, 0.8322], ["H", "2i", 0.356, 0.6875, 0.9928], ["H", "2i", 0.5527, 0.5619, 0.8145], ["H", "2i", 0.1781, 0.5453, 0.9373], ["H", "2i", 0.3206, 1.045, 0.0537], ["H", "2i", 0.4836, 0.1961, 0.1092], ["H", "2i", 0.3881, 0.631, 0.0857], ["H", "2i", 0.6127, 0.267, 0.7895], ["H", "2i", 0.4121, 0.2261, 0.304], ["O", "2i", -0.0511, 0.282, 0.207], ["O", "2i", 0.3341, 0.045, 0.7141], ["N", "2i", 0.2508, 0.3861, 0.7624], ["S", "2i", 0.3259, 0.3496, 0.5466], ["S", "2i", 0.2103, 0.7756, 0.366]], "relaxed_in": "r²SCAN+rVV10", "before_relaxation": {"source": "a measured one from the Crystallography Open Database", "space_group": "P-1", "cell": {"a": 4.914, "b": 5.655, "c": 28.88, "alpha": 92.21, "beta": 94.06, "gamma": 94.49}, "sites": [["C", "2i", 0.0063, 0.2759, 0.4488], ["C", "2i", 0.0159, 0.4889, 0.2533], ["C", "2i", 0.0536, 0.5411, 0.5233], ["C", "2i", 0.0805, 0.1877, 0.7048], ["C", "2i", 0.1286, 0.7034, 0.3236], ["C", "2i", 0.1435, 0.7446, 0.594], ["C", "2i", 0.1838, 0.8561, 0.9136], ["C", "2i", 0.1859, 0.505, 0.2975], ["C", "2i", 0.2102, 0.1418, 0.8223], ["C", "2i", 0.2747, 0.6996, 0.9525], ["C", "2i", 0.3264, 0.5815, 0.602], ["C", "2i", 0.341, 0.2635, 0.783], ["C", "2i", 0.3569, 0.204, 0.8691], ["C", "2i", 0.3869, 0.3831, 0.3215], ["C", "2i", 0.4275, 0.9915, 0.8958], ["C", "2i", 0.4756, 0.4896, 0.3643], ["H", "2i", 0.0094, 0.811, 0.1763], ["H", "2i", 0.0386, 0.9636, 0.9261], ["H", "2i", 0.0793, 0.8682, 0.6218], ["H", "2i", 0.0875, 0.7374, 0.8837], ["H", "2i", 0.1075, 0.5832, 0.9625], ["H", "2i", 0.1855, 0.1709, 0.4578], ["H", "2i", 0.2024, 0.3031, 0.8913], ["H", "2i", 0.2131, 0.9597, 0.8159], ["H", "2i", 0.3797, 0.8007, 0.9804], ["H", "2i", 0.4288, 0.4514, 0.8001], ["H", "2i", 0.4286, 0.5744, 0.938], ["H", "2i", 0.4412, 0.9403, 0.0731], ["H", "2i", 0.4674, 0.1123, 0.1264], ["H", "2i", 0.4743, 0.6733, 0.1329], ["H", "2i", 0.4856, 0.1781, 0.7712], ["H", "2i", 0.4998, 0.2289, 0.3052], ["O", "2i", 0.0061, 0.3424, 0.2214], ["O", "2i", 0.1959, 0.0105, 0.697], ["N", "2i", 0.1427, 0.3154, 0.7456], ["S", "2i", 0.3074, 0.3898, 0.5516], ["S", "2i", 0.3096, 0.7466, 0.3758]]}}, "values": {"formation_energy_eV_per_atom": -0.134, "energy_above_hull_meV_per_atom": 169, "cohesive_energy_eV_per_atom": 4.93, "band_gap_eV": 1.31, "gap_is_direct": false, "least_direct_gap_eV": 1.35, "density_g_per_cm3": 1.45, "volume_Å3_per_atom": 9.83, "magnetic_order": "none", "covalent_groups_of_non_metals_per_formula_unit": {"C32H32N2O4S4": 1}, "dimensions_of_bonding": 0, "is_polar": false, "nearest_neighbours_Å": {"C–H": 1.08, "C–O": 1.21, "C–C": 1.37, "C–N": 1.4, "C–S": 1.7}, "neighbours": {"C1, C6 and C14": "1 H at 1.08 Å and 2 C at 1.39 to 1.40 Å (C–C–C 111 to 114°)", "C2 and C4": "1 O at 1.21 to 1.22 Å, 1 N at 1.40 Å and 1 C at 1.47 to 1.48 Å", "C3, C5, C11 and C16": "2 C at 1.37 to 1.47 Å (110 to 129° apart) and 1 S at 1.70 to 1.74 Å", "C7, C9, C13 and C15": "2 H at 1.09 to 1.10 Å (106 to 107° apart) and 2 C at 1.52 to 1.53 Å (C–C–C 112 to 114°)", "C8": "3 C (1 at 1.37, 1 at 1.39 and 1 at 1.48 Å)", "C10": "3 H at 1.09 Å and 1 C at 1.52 Å", "C12": "2 H at 1.09 Å (108° apart), 1 N at 1.45 Å and 1 C at 1.52 Å (N–C–C 112°)", "H1, H2, H3, H4, H5, H6, H7, H8, H9, H10, H11, H12, H13, H14, H15 and H16": "1 C at 1.08 to 1.10 Å", "O1 and O2": "1 C at 1.21 to 1.22 Å", "N": "3 C (2 at 1.40 and 1 at 1.45 Å)", "S1 and S2": "2 C at 1.70 to 1.74 Å (91 to 92° apart)"}, "lowest_mixture_of_other_formulas": [{"formula": "C", "share_of_atoms": 0.378}, {"formula": "CH4", "space_group": "I-43m", "share_of_atoms": 0.27, "formation_energy_eV_per_atom": -0.258, "structure_is_from": "the Materials Project"}, {"formula": "H2O", "space_group": "R-3", "share_of_atoms": 0.162, "formation_energy_eV_per_atom": -1.067, "structure_is_from": "the Materials Project"}, {"formula": "(NH4)2S5", "space_group": "P2_1/c", "share_of_atoms": 0.152, "formation_energy_eV_per_atom": -0.3, "structure_is_from": "the Materials Project"}, {"formula": "(NH4)2S", "space_group": "Fm-3m", "share_of_atoms": 0.037, "formation_energy_eV_per_atom": -0.377, "structure_is_from": "OQMD"}], "energy_above_that_mixture_meV_per_atom": 169}, "measured": ["The calculation began from the structure of COD 7229847 (Cappuccino et al., Physical chemistry chemical physics : PCCP, 2018, doi:10.1039/c7cp06679a)."], "notes_on_the_results": {"notes": ["The crystal's relaxation moved far from the starting structure.", "Its volume ends 9% smaller than in the measured structure from which it began. The calculation leaves out thermal and zero-point expansion.", "The strongest bonds, judged by their lengths, form separate C₃₂H₃₂O₄N₂S₄ groups, and the shortest contact between those is H–O at 2.12 Å. Between atoms other than H it is C–O at 3.18 Å.", "Started from a learned potential's guess instead, DFT ends with 36 of the 74 atoms over 0.15 Å from the places that are given, by up to 0.62 Å for H, in a cell that is strained by up to 3%. That is 12 meV lower for all 74 atoms together.", "No moments survive from a start with parallel spins.", "The band gap is indirect, from a point near k = (0.22, −0.49, 0.28) to the zone-boundary point k = (−0.5, 0.5, 0.5). The least direct gap lies at the zone-boundary point k = (−0.5, 0.5, 0.5). Here k is in the reciprocal axes of the conventional cell.", "In our tests on crystals of molecules, so narrow a gap in r²SCAN+rVV10 was typically 25 to 40% narrower than HSE06's, which may itself be too narrow."]}, "run_times": {"relaxation_and_ground_state": ["The learned potential PET-MAD, first guess at the structure, which DFT may not use (74 atoms): 1.8 min on 4 vCPUs (AMD EPYC).", "r²SCAN+rVV10 single point, 2 runs (74 atoms, spin-polarised): 18 s (20 k-points) and 56 s (18 k-points) on 16 vCPUs.", "r²SCAN+rVV10 relaxation, 7 runs (74 atoms): from 17 s (25 k-points, 2 steps) to 71 s (18 k-points, 13 steps) on 16 vCPUs, summing to 4.3 min.", "r²SCAN+rVV10 single point with band energies, 2 runs (74 atoms, 25 k-points): 26 s (bands at 29 k-points) and 29 s (bands at 63 k-points) on 16 vCPUs.", "Together these used 1.9 vCPU-hours."]}}